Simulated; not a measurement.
{"formula": "Ni4PdCu3", "space_group": "P2/c", "property": "electric field gradients and quadrupole couplings", "method": {"name": "r²SCAN", "program": "our DFT code", "known_error": "In our tests on 74 crystals, none a known magnet or with a U, 83 quadrupole couplings lay typically 10% from the measured ones, but small ones can be far off, and in four salts with nearly degenerate d orbitals Fe's Mössbauer splittings were mostly 1.6 to 3 times too large."}, "notes": ["The gradients are for atoms at rest. Vzz is the tensor's principal value of largest size. A coupling is the size of eQVzz/h, for the isotope's tabulated quadrupole moment Q (Stone, IAEA, INDC(NDS)-0833, 2021). A site's number counts its element's sites in the structure's order.", "The gradient at Pd is what is left of large parts that cancel. In our repeats of gradients over 0.3 × 10²¹ V/m² that passed our other checks, our DFT code's and VASP's sizes differed by over a quarter at 3 of 36 sites of Pd and 12 of 55 of Pt.", "The gradients are those of the magnetic state, whose order, uneven filling of the orbitals or slight distortion can give a site a gradient or an asymmetry that the structure's symmetry forbids. Where it makes a site's atoms differ, the largest is given. An NQR line leaves out the hyperfine field of that order, which would split it.", "The remaining notes are on the crystal's structure and ground state.", "r²SCAN can give a metal moments that are too large, or that the real one lacks, and can choose the wrong order."], "caution": "Some of these results are doubtful; see the notes after them.", "values": {"sites": {"Ni1": {"Vzz_1e21_V_per_m2": -2.03, "asymmetry": 0.9, "isotope": "61Ni", "quadrupole_coupling_size_MHz": 7.95, "highest_NQR_line_MHz": 4.48}, "Ni2": {"Vzz_1e21_V_per_m2": -1.49, "asymmetry": 0.91, "isotope": "61Ni", "quadrupole_coupling_size_MHz": 5.84, "highest_NQR_line_MHz": 3.3}, "Ni3": {"Vzz_1e21_V_per_m2": -2.2, "asymmetry": 0.54, "isotope": "61Ni", "quadrupole_coupling_size_MHz": 8.61, "highest_NQR_line_MHz": 4.51}, "Pd": {"Vzz_1e21_V_per_m2": 0.59, "asymmetry": 0.47, "isotope": "105Pd", "quadrupole_coupling_size_MHz": 9.42, "highest_NQR_line_MHz": 2.72}, "Cu1": {"Vzz_1e21_V_per_m2": 1.15, "asymmetry": 0.91, "Vzz_axis": "at 90° to its shortest bond (to Ni)", "isotope": "63Cu", "quadrupole_coupling_size_MHz": 6.11, "highest_NQR_line_MHz": 3.46}, "Cu2": {"Vzz_1e21_V_per_m2": -1.0, "asymmetry": 0.8, "Vzz_axis": "at 67° to its shortest bond (to Cu)", "isotope": "63Cu", "quadrupole_coupling_size_MHz": 5.33, "highest_NQR_line_MHz": 2.93}}}, "structure": {"cell": {"a": 4.348, "b": 5.132, "c": 8.385, "beta": 100.87}, "sites": [["Ni", "2e", 0, 0.1179, 0.25], ["Ni", "2f", 0.5, 0.8901, 0.25], ["Ni", "4g", 0.2498, 0.1146, 0.0016], ["Pd", "2e", 0, 0.6264, 0.25], ["Cu", "2f", 0.5, 0.366, 0.25], ["Cu", "4g", 0.2589, 0.3701, 0.5009]], "relaxed_in": "r²SCAN", "starting_structure": "a calculated one from the Alexandria database"}, "ground_state": {"method": "r²SCAN", "program": "our DFT code", "energy_above_hull_meV_per_atom": 89, "magnetic_order": "ferromagnetic", "kind_of_order_is_decided_in_this_method": false}, "notes_on_the_results": {"notes": ["By Löwdin's projections, Cu1's d orbitals hold 9.76 electrons, and dxy + dx²−y² − (dxz + dyz)/2 − dz² is 0.00, with z along the axis of Vzz; Cu2's d orbitals hold 9.77 electrons, and dxy + dx²−y² − (dxz + dyz)/2 − dz² is 0.00, with z along the axis of Vzz. These counts move charge from anions to cations, so they compare only between sites with like neighbours, and to about 0.03 electron. A positive imbalance makes Vzz more positive, but uneven p orbitals, which aren't counted, often outweigh it.", "The gradient at Ni1, Ni2 and Ni3 is less sure than the known error says. In our repeats of gradients over 0.3 × 10²¹ V/m² that passed our other checks, our DFT code's and VASP's sizes differed by over a quarter at 17 of 48 sites of Ni and 12 of 44 of Ir, against 4% of all others.", "At Ni1, Ni2, Ni3 and Pd, a coarser mesh of k-points may change the gradient by up to a quarter, or by 0.04 × 10²¹ V/m² where it is small.", "Where the asymmetry is near 1, Vzz's sign and axis say little.", "The remaining notes are on the crystal's structure and ground state.", "The magnetic order is undecided, since the lowest states are too close to rank with confidence."]}, "run_times": {"this_property": ["Our DFT code, r²SCAN single point with electric field gradients, 2 runs (16 atoms, spin-polarised): 3.3 min (480 k-points) and 8.0 min (1,056 k-points) on 16 vCPUs (Intel Xeon).", "Our DFT code, r²SCAN single point (16 atoms, 480 k-points, spin-polarised): 4.3 min on 16 vCPUs (Intel Xeon).", "Together these used 4.2 vCPU-hours."]}}